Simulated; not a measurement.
{"formula": "Rb2K2OI2", "space_group": "I4/mmm", "property": "effective masses", "method": {"name": "r²SCAN+rVV10 without spin–orbit coupling or phonons, as the bare bands' conductivity masses, averaged over each edge's carriers at 300 K", "program": "The DFT code and BoltzTraP2 26.3.1", "known_error": "In our tests against HSE06 with spin–orbit coupling, r²SCAN's mean masses were 8% off for the electrons of 12 semiconductors and 13% off for the holes of nine, which were mostly too light."}, "notes": ["A carrier's mass is the harmonic mean over directions.", "The distance to the next band is the least at one k-point, among the states within 0.1 eV of the edge.", "Values are capped at 50 mₑ. A heavier mass is only rough, and the interpolation's noise can make it far too light.", "The remaining notes are on the crystal's structure and ground state.", "The gap in r²SCAN+rVV10 is typically 20 to 30% too narrow, by our tests."], "structure": {"cell": {"a": 5.289, "c": 17.948}, "sites": [["Rb", "4e", 0, 0, 0.1495], ["K", "4c", 0, 0.5, 0], ["O", "2a", 0, 0, 0], ["I", "4e", 0, 0, 0.3583]], "relaxed_in": "r²SCAN+rVV10", "starting_structure": "a calculated one, made by putting other elements into a structure from the Materials Project or the Crystallography Open Database and relaxing it with the learned potential PET-OMat"}, "values": {"electron_mass_mₑ": 0.36, "electron_masses_by_direction_mₑ": {"in the ab plane": 0.35, "along c": 0.38}, "electron_density_of_states_mass_mₑ": 0.35, "effective_density_of_conduction_states_at_300_K_per_cm3": 5.3e+18, "conduction_bottom_at": "Γ", "distance_to_the_next_conduction_band_eV": 0.79, "hole_mass_mₑ": 2.2, "hole_masses_by_direction_mₑ": {"in the ab plane": 1.5, "along c": "over 50"}, "hole_density_of_states_mass_mₑ": 6.7, "effective_density_of_valence_states_at_300_K_per_cm3": 4.3e+20, "valence_top_at": "Γ", "distance_to_the_next_valence_band_eV": 0.0}, "ground_state": {"method": "r²SCAN+rVV10", "program": "dft", "energy_above_hull_meV_per_atom": 0, "magnetic_order": "none"}, "notes_on_the_results": {"notes": ["Holes, whose edge lies at Γ: 1.48 mₑ in the ab plane and 130 along c, with a harmonic mean of 2.21. Their density-of-states mass, with all bands and valleys, is 6.66 mₑ. Two bands meet at the edge, to within 5 meV."]}, "run_times": {"this_property": ["r²SCAN+rVV10 single point with band energies, 2 runs (7 atoms, 36 k-points): 8 s (bands at 30 k-points) and 9 s (bands at 1 k-point) on 4 vCPUs.", "r²SCAN+rVV10 single point with band energies, 5 runs (7 atoms, 36 k-points): from 5 s (bands at 180 k-points) to 17 s (bands at 320 k-points) on 16 vCPUs, summing to 42 s.", "BoltzTraP2, band interpolation and Boltzmann transport (7 atoms, 4 bands, 522 irreducible k-points): 11 s on 4 vCPUs (Intel Xeon).", "Together these used 13 vCPU-minutes."]}}